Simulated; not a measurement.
{"formula": "KLaS2", "space_group": "R-3m", "property": "point defect", "of": {"defect": "interstitial H"}, "method": {"name": "DD-RSH-CAM supercell at one k-point, with the atoms held where r²SCAN+rVV10 left them after a search in PBEsol, and corrected for its size", "program": "VASP 6.6.1, with our DFT code for the band gap and the permittivities, and pydefect 0.10.1 for the correction", "known_error": "Hydrogen's levels were 0.13 eV from measured ones on average in eight semiconductors, though in wide gaps it came out deep where a shallow state is also seen."}, "notes": ["Charges from +1 to −1 were calculated, in a supercell of 48 atoms whose images lie 11.5 Å apart. There, at one mean-value k-point, away from Γ, VASP relaxed ten defect structures with PBEsol, and then, with r²SCAN+rVV10, the best at each charge that the defect held. A relaxation stops, often at its first step in the second functional, once it is predicted to gain under 4 meV more in the first or 8 meV in the second, and that gain is counted. One that runs out of steps may have up to 50 meV left. The size correction (after Kumagai and Oba) uses a static permittivity of 7.2 to 13.9 by axis.", "VASP then ran DD-RSH-CAM on four of the defect's structures and on the perfect cell, with the atoms held. Those are the states that were stable in r²SCAN or might become so, and the hybrid hasn't tested any other charge. The valence-band top is the perfect cell's highest level, moved by r²SCAN's step from its k-point to the true top, and the gap of 4.2 eV is DD-RSH-CAM's by our DFT code. DD-RSH-CAM's share of exact exchange falls from 100% at short range to 23% at long range, which is the inverse of the crystal's electronic permittivity, and is half way between at 0.4 Å.", "Only its likeliest places were calculated, so a lower one may have been missed. Only the nearest neighbours are listed, so longer bonds may be left out.", "The remaining notes are on the crystal's structure and ground state.", "The gap in r²SCAN+rVV10 is typically 20 to 30% too narrow, by our tests."], "caution": "Some of these results are doubtful; see the notes after them.", "values": {"host_band_gap_eV": 4.22, "stable_charges": [1, -1], "transition_levels": [{"charges": "+1/-1", "above_valence_band_eV": 2.81, "below_conduction_band_eV": 1.41}]}, "structure": {"cell": {"a": 4.273, "c": 21.747}, "sites": [["K", "3a", 0, 0, 0], ["La", "3b", 0, 0, 0.5], ["S", "6c", 0, 0, 0.2374]], "relaxed_in": "r²SCAN+rVV10", "starting_structure": "a measured one from the Crystallography Open Database"}, "ground_state": {"method": "r²SCAN+rVV10", "program": "our DFT code", "energy_above_hull_meV_per_atom": 0, "magnetic_order": "none"}, "notes_on_the_results": {"notes": ["As the Fermi level rises through the gap, the defect's charge goes from +1 to −1. (+1/−1) lies 2.81 eV above the valence-band top and 1.41 eV below the conduction-band bottom. It takes more than one electron at once (negative U), and there the charge 0 lies 0.71 eV higher.", "Counting from the valence-band top, the study from r²SCAN+rVV10's energies, in HSE06's gap of 3.5 eV, has (+1/−1) at 2.18 eV. That puts (+1/−1) 1.31 eV below HSE06's conduction-band bottom.", "At a charge of +1, it has 1 S at 1.35 Å. At a charge of −1, it has 3 La at 2.38 Å, 4 S at 2.62 to 2.77 Å and 1 K at 2.78 Å.", "Much of the conduction-band bottom lies on La, whose 4f levels r²SCAN+rVV10 misplaces, so the defect's levels are less sure than usual."]}, "run_times": {"this_property": ["Our DFT code, r²SCAN DFPT permittivity and Born charges with their ground state (4 atoms, 108 k-points, further k-points of its own for the field's response): 13 s on 4 vCPUs (AMD EPYC).", "Our DFT code, RPA@r²SCAN dielectric matrix at one q-point with its ground state (4 atoms, 4 k-points, 1,029 empty bands, 150 eV screening cutoff): 11 s on 16 vCPUs (Intel Xeon).", "Our DFT code, DD-RSH-CAM single point (4 atoms, 108 k-points): 13 s on 16 vCPUs (Intel Xeon).", "Our DFT code, DD-RSH-CAM's screened stand-in single point with band energies (4 atoms, 108 k-points, bands at 1 k-point): 44 s on 16 vCPUs (Intel Xeon).", "Our DFT code, r²SCAN single point, 2 runs (4 atoms): 4 s (108 k-points) and 5 s (392 k-points) on 4 vCPUs (AMD EPYC).", "Our DFT code, r²SCAN single point with band energies, 2 runs (4 atoms, 108 k-points): 5 s (bands at 68 k-points) and 6 s (bands at 8 k-points) on 4 vCPUs (AMD EPYC).", "Our DFT code, HSE06 single point with band energies (4 atoms, 108 k-points, bands at 1 k-point): 20 s on 16 vCPUs (Intel Xeon).", "Our DFT code, r²SCAN single point with band energies (4 atoms, 196 k-points, bands at 4 k-points): 5 s on 4 vCPUs (Intel Xeon).", "Our DFT code, r²SCAN DFPT Γ-point phonons, permittivity and Born charges with their ground state (4 atoms, 108 k-points, further k-points of its own for the field's response): 33 s on 4 vCPUs (Intel Xeon).", "pydefect, finite-size charge corrections, 17 runs: 2 to 4 s each on 4 vCPUs, summing to 42 s.", "Its runs, timed or not, include those on the perfect crystal, and the semilocal search for the defect's structures."]}}